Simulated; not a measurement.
{"formula": "LuMnF7", "space_group": "P2_1/m", "property": "orbital make-up of the electronic states", "method": {"name": "r²SCAN+U (U = 1.7 eV on Mn), with Löwdin's projections of the states", "program": "our DFT code", "known_error": "In our tests on eleven compounds of Cr to Ni, VASP's U, which acts on other orbitals than our DFT code's, gave the d states 1 to 9 points more of the valence edge, in one made the lowest empty state another band's, and moved the d states' centre up by up to 0.4 eV and the anion's p down by up to 0.6 in the five where those were compared, while another choice of orbitals often changes a share by 10 to 60% of itself."}, "notes": ["Our DFT code projects the states on free atoms' orbitals, made orthogonal by Löwdin's method, and our own script averages over energy, so counts and shares are approximate.", "A shell's centre is the mean energy of the middle 80% of its filled states, over all its element's atoms, and its marks are the means around their 10% and 90% points. Its count includes its share of the bonds, so a formally empty shell has one too.", "What a shell has below the lowest energy that is counted, as in the 2s bands of N, O and F, is left out, so its count can be short.", "Energies are from the valence-band top, and states are counted down to −12 eV. A shell may have gaps between its marks, so its centre is a mean and needn't be a level. Weight in a distant band can pull a mark far out, and the centre too.", "The U lowers the filled states of the shell that it acts on and raises the empty ones, so these figures depend on its size.", "The shares of the highest filled and the lowest empty state are means over any states that are degenerate with them. Those within 0.3 eV can differ, since a flatter band nearby can outweigh that state.", "The rest of the states lies in shells that aren't named, such as most elements' outer s, or in no orbital, as between the atoms. Most metals' empty p shells aren't projected on, so their neighbours' counts and shares take in part of that weight.", "The d shell of Lu is wide enough to take in part of the neighbours' states, so its weight in the filled states can be too high.", "r²SCAN puts Lu's filled 4f levels too high, so their centre is too shallow, and their share of the highest filled states can be too high.", "These states are calculated without spin–orbit coupling, which would split Lu 4f.", "The remaining notes are on the crystal's structure and ground state.", "In our tests on five chlorides and bromides, the gap in r²SCAN with a U was up to 1.5 eV too narrow. We have tested no fluoride, whose gap may be several eV too narrow.", "r²SCAN+U can choose the wrong magnetic order, or give one to a crystal that really has none."], "structure": {"cell": {"a": 5.689, "b": 5.469, "c": 7.906, "beta": 104.28}, "sites": [["Lu", "2e", 0.1513, 0.25, 0.1982], ["Mn", "2e", 0.32, 0.25, 0.7255], ["F", "2a", 0, 0, 0], ["F", "2e", 0.2792, 0.25, 0.4896], ["F", "2e", 0.3747, 0.25, 0.9571], ["F", "4f", 0.0924, 0.0119, 0.7], ["F", "4f", 0.4474, 0.5172, 0.2599]], "relaxed_in": "r²SCAN+U (U = 1.7 eV on Mn)", "starting_structure": "a guess, made by putting other elements into another crystal's structure, and relaxing or resizing it with learned potentials"}, "values": {"filled_shells": {"Lu 5d": {"electrons_per_atom": 0.9, "centre_eV": -2.96, "lower_mark_eV": -4.7, "upper_mark_eV": -1.4}, "Lu 4f": {"electrons_per_atom": 14.0, "centre_eV": -0.53, "lower_mark_eV": -1.2, "upper_mark_eV": -0.3}, "Mn 3d": {"electrons_per_atom": 4.5, "centre_eV": -3.85, "lower_mark_eV": -5.0, "upper_mark_eV": -0.7}, "F 2p": {"electrons_per_atom": 5.5, "centre_eV": -2.22, "lower_mark_eV": -4.5, "upper_mark_eV": -0.6}}, "shares_within_0.3_eV_of_the_valence_band_top_percent": {"Lu 4f": 50, "F 2p": 46, "Mn 3d": 3, "the rest": 1}, "shares_within_0.3_eV_of_the_conduction_band_bottom_percent": {"Mn 3d": 60, "F 2p": 32, "Lu 5d": 2, "the rest": 6}, "shares_of_the_highest_filled_state_percent": {"F 2p": 74, "Lu 4f": 14, "Mn 3d": 11, "the rest": 1}, "shares_of_the_lowest_empty_state_percent": {"Mn 3d": 62, "F 2p": 29, "Lu 5d": 2, "the rest": 7}}, "ground_state": {"method": "r²SCAN+U", "program": "our DFT code", "energy_above_hull_meV_per_atom": 0, "magnetic_order": "antiferromagnetic"}, "run_times": {"this_property": ["Our DFT code, r²SCAN+U single point with density of states (36 atoms, 4×4×4 k-mesh, 392-point k-mesh for the density of states, spin-polarised): 7.0 min on 16 vCPUs (Intel Xeon)."]}}